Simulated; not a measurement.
{"formula": "DyVO4", "space_group": "I4_1/amd", "property": "the elastic constants, and the bulk, shear and Young's moduli", "method": {"name": "small strains, starting from the crystal as relaxed in PBE", "program": "our DFT code", "run_in": "PBE", "as_run": ["Our DFT code strained the relaxed crystal, in PBE."], "in_general": "The cell is strained slightly along each independent direction, its atoms are relaxed, and the elastic constants are read from the stresses, in the ground state's own method and magnetic order. The moduli are Hill's means for a dense polycrystal at 0 K. They say how a perfect crystal gives at first, and nothing of when it yields or breaks. Our DFT code, VASP or ABINIT gives the forces and stresses, and our own scripts fit the constants to them. Outside our DFT code they also relax the atoms, and they correct VASP's stress for its cutoff.", "caveats": ["Our PAW files hold the 4f electrons of Dy in the core, as those of a trivalent ion, so its 4f moments and levels are left out unless a method treats that shell by name."]}, "notes": ["Our DFT code strained the relaxed crystal, in PBE."], "caution": "Some of these results are doubtful; see the notes after them.", "values": {"bulk_modulus_in_GPa": 129, "shear_modulus_in_GPa": 50, "Young's_modulus_in_GPa": 132}, "structure": {"origin_choice": 2, "cell": {"a": 7.195, "c": 6.306}, "sites": [["Dy", "4a", 0, 0.75, 0.125], ["V", "4b", 0, 0.25, 0.375], ["O", "16h", 0, 0.0662, 0.2008]], "relaxed_in": "PBE", "starting_structure": "a measured one from the Crystallography Open Database"}, "notes_on_the_results": {"notes": ["Elastic constants in GPa (atoms relaxed under strains of about 1%, x along a and y in the plane of a and b): C₁₁ = 231, C₁₂ = 44.6, C₁₃ = 82.8, C₃₃ = 299, C₄₄ = 44.9, C₆₆ = 18.4.", "A polycrystal, by Hill's mean: bulk modulus 129 GPa, shear modulus 49.8 GPa, Young's modulus 132 GPa, Poisson's ratio 0.33. The crystal is so anisotropic that the mean is only a rough guide, since Reuss's and Voigt's bounds put the shear modulus between 41.3 and 58.3 GPa."]}, "run_times": {"this_calculation": ["Our DFT code, PBE relaxation in a fixed cell for the elastic constants, 2 runs (12 atoms, 5×5×5 k-mesh): 8 s (7 steps) and 37 s (6 steps) on 16 vCPUs (AMD EPYC).", "Our DFT code, PBE relaxation in a fixed cell for the elastic constants, 2 runs (12 atoms, 5×5×5 k-mesh, 4 steps): 18 to 19 s each on 4 vCPUs (Intel Xeon).", "Together these used 14 vCPU-minutes."]}}